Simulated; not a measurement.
{"series": "A free film of anatase (I4₁/amd) TiO2 with (101) faces, 4 layers of cations thick, bare", "what_changes": "the strain", "about": "These values are gathered from the members' own records, and the series may have further members that aren't given here. A pair of members is compared in the methods that have both. The methods disagree on it if two put it in opposite orders, each by more than any stated margin, and it's otherwise too close to tell if one is within that margin. Signs are counted likewise. A percentage is null where the mean size is within the margin. Agreement between methods doesn't show that they're right.", "quantities": [{"quantity": "the mean surface energy of its two faces, in J/m²", "methods_and_checks": ["Single points, in VASP unless another code is named, on r²SCAN+rVV10 structures that the learned potential PET-MAD searched, at 0 K with static nuclei. One-shot HSE06 is HSE06's energy and levels on r²SCAN+rVV10's orbitals, without self-consistency. r²SCAN+rVV10's bare surface energies, as means over Wulff shapes, against 17 measured on oxides, nearly all by calorimetry on powders: 28% off on average (our mark is 25%), and 7 are too large in size; the changes between them are 79% off (mark 50%), and 37 of 49 go the right way. This missed our marks. The measurements disagree too: monoclinic ZrO2 has 3.45 J/m² by its heat of solution (Radha et al., 2009), and 1.93 by that of adsorbing water (Drazin and Castro, 2015). r²SCAN+rVV10's shifts of the outer atoms, against 18 from diffraction on TiO2, Al2O3, MgO and ZnO: 64% off on average (our mark is 40%), and 12 are too large in size; 16 of 18 have the right sign. This missed our marks. A search with twice the effort, from another seed, found a lower form, by over 0.02 J/m², in 0 of 40 bare films that keep their phase. The largest gain was 0.00 J/m², or 0% of their mean surface energy. The records give the forms so found, but a film with no such start may have missed as much."], "members": [{"member": "at -2% biaxial strain", "r²SCAN+rVV10": 0.838, "r²SCAN": 0.657, "PBEsol": 0.569, "LDA": 0.762, "one-shot HSE06": 0.558, "HSE06": 0.57}, {"member": "at its crystal's own lattice", "r²SCAN+rVV10": 0.844, "r²SCAN": 0.667, "PBEsol": 0.584, "LDA": 0.782, "one-shot HSE06": 0.575, "HSE06": 0.587}, {"member": "at +2% biaxial strain", "r²SCAN+rVV10": 0.88, "r²SCAN": 0.708, "PBEsol": 0.631, "LDA": 0.833, "one-shot HSE06": 0.628, "HSE06": 0.638}, {"member": "with its lattice free", "r²SCAN+rVV10": 0.831, "r²SCAN": 0.658, "PBEsol": 0.571, "LDA": 0.749, "one-shot HSE06": 0.554, "HSE06": 0.566}], "agreement": {"margin": 0.02, "all methods": {"on_each_member's_sign": {"agree": 4, "disagree": 0}, "on_each_pair's_order": {"agree": 3, "disagree": 0, "too_close_to_tell": 3}}, "r²SCAN against r²SCAN+rVV10": {"on_each_member's_sign": {"agree": 4, "disagree": 0}, "on_each_pair's_order": {"agree": 3, "disagree": 0, "too_close_to_tell": 3}, "mean_difference": -0.176, "mean_absolute_difference_as_percent_of_the_mean_size": 20.7, "mean_absolute_difference_in_changes_between_members_as_percent_of_their_mean_size": 20.3}, "PBEsol against r²SCAN+rVV10": {"on_each_member's_sign": {"agree": 4, "disagree": 0}, "on_each_pair's_order": {"agree": 3, "disagree": 0, "too_close_to_tell": 3}, "mean_difference": -0.26, "mean_absolute_difference_as_percent_of_the_mean_size": 30.6, "mean_absolute_difference_in_changes_between_members_as_percent_of_their_mean_size": 39.2}, "LDA against r²SCAN+rVV10": {"on_each_member's_sign": {"agree": 4, "disagree": 0}, "on_each_pair's_order": {"agree": 3, "disagree": 0, "too_close_to_tell": 3}, "mean_difference": -0.0667, "mean_absolute_difference_as_percent_of_the_mean_size": 7.9, "mean_absolute_difference_in_changes_between_members_as_percent_of_their_mean_size": 77.8}, "one-shot HSE06 against r²SCAN+rVV10": {"on_each_member's_sign": {"agree": 4, "disagree": 0}, "on_each_pair's_order": {"agree": 3, "disagree": 0, "too_close_to_tell": 3}, "mean_difference": -0.269, "mean_absolute_difference_as_percent_of_the_mean_size": 31.8, "mean_absolute_difference_in_changes_between_members_as_percent_of_their_mean_size": 60.1}, "HSE06 against r²SCAN+rVV10": {"on_each_member's_sign": {"agree": 4, "disagree": 0}, "on_each_pair's_order": {"agree": 3, "disagree": 0, "too_close_to_tell": 3}, "mean_difference": -0.258, "mean_absolute_difference_as_percent_of_the_mean_size": 30.4, "mean_absolute_difference_in_changes_between_members_as_percent_of_their_mean_size": 56.2}}}, {"quantity": "the film's energy over the compound's usual crystal, in meV per cation", "methods_and_checks": ["Single points, in VASP unless another code is named, on r²SCAN+rVV10 structures that the learned potential PET-MAD searched, at 0 K with static nuclei. One-shot HSE06 is HSE06's energy and levels on r²SCAN+rVV10's orbitals, without self-consistency. r²SCAN+rVV10's bare surface energies, as means over Wulff shapes, against 17 measured on oxides, nearly all by calorimetry on powders: 28% off on average (our mark is 25%), and 7 are too large in size; the changes between them are 79% off (mark 50%), and 37 of 49 go the right way. This missed our marks. The measurements disagree too: monoclinic ZrO2 has 3.45 J/m² by its heat of solution (Radha et al., 2009), and 1.93 by that of adsorbing water (Drazin and Castro, 2015). r²SCAN+rVV10's shifts of the outer atoms, against 18 from diffraction on TiO2, Al2O3, MgO and ZnO: 64% off on average (our mark is 40%), and 12 are too large in size; 16 of 18 have the right sign. This missed our marks. A search with twice the effort, from another seed, found a lower form, by over 0.02 J/m², in 0 of 40 bare films that keep their phase. The largest gain was 0.00 J/m², or 0% of their mean surface energy. The records give the forms so found, but a film with no such start may have missed as much."], "members": [{"member": "at -2% biaxial strain", "r²SCAN+rVV10": 263.8, "r²SCAN": 178.4, "PBEsol": 125.2, "LDA": 190.1, "one-shot HSE06": 94.0, "HSE06": 97.1}, {"member": "at its crystal's own lattice", "r²SCAN+rVV10": 250.4, "r²SCAN": 158.7, "PBEsol": 113.0, "LDA": 200.2, "one-shot HSE06": 83.2, "HSE06": 85.6}, {"member": "at +2% biaxial strain", "r²SCAN+rVV10": 297.2, "r²SCAN": 198.8, "PBEsol": 158.1, "LDA": 270.4, "one-shot HSE06": 134.1, "HSE06": 135.5}, {"member": "with its lattice free", "r²SCAN+rVV10": 246.6, "r²SCAN": 156.0, "PBEsol": 108.9, "LDA": 190.2, "one-shot HSE06": 76.6, "HSE06": 79.2}], "agreement": {"margin": 3.0, "all methods": {"on_each_member's_sign": {"agree": 4, "disagree": 0}, "on_each_pair's_order": {"agree": 3, "disagree": 1, "too_close_to_tell": 2}}, "r²SCAN against r²SCAN+rVV10": {"on_each_member's_sign": {"agree": 4, "disagree": 0}, "on_each_pair's_order": {"agree": 5, "disagree": 0, "too_close_to_tell": 1}, "mean_difference": -91.5, "mean_absolute_difference_as_percent_of_the_mean_size": 34.6, "mean_absolute_difference_in_changes_between_members_as_percent_of_their_mean_size": 24.3}, "PBEsol against r²SCAN+rVV10": {"on_each_member's_sign": {"agree": 4, "disagree": 0}, "on_each_pair's_order": {"agree": 6, "disagree": 0}, "mean_difference": -138.0, "mean_absolute_difference_as_percent_of_the_mean_size": 52.2, "mean_absolute_difference_in_changes_between_members_as_percent_of_their_mean_size": 3.6}, "LDA against r²SCAN+rVV10": {"on_each_member's_sign": {"agree": 4, "disagree": 0}, "on_each_pair's_order": {"agree": 4, "disagree": 1, "too_close_to_tell": 1}, "mean_difference": -51.8, "mean_absolute_difference_as_percent_of_the_mean_size": 19.6, "mean_absolute_difference_in_changes_between_members_as_percent_of_their_mean_size": 88.9}, "one-shot HSE06 against r²SCAN+rVV10": {"on_each_member's_sign": {"agree": 4, "disagree": 0}, "on_each_pair's_order": {"agree": 6, "disagree": 0}, "mean_difference": -168.0, "mean_absolute_difference_as_percent_of_the_mean_size": 63.3, "mean_absolute_difference_in_changes_between_members_as_percent_of_their_mean_size": 14.1}, "HSE06 against r²SCAN+rVV10": {"on_each_member's_sign": {"agree": 4, "disagree": 0}, "on_each_pair's_order": {"agree": 6, "disagree": 0}, "mean_difference": -165.0, "mean_absolute_difference_as_percent_of_the_mean_size": 62.4, "mean_absolute_difference_in_changes_between_members_as_percent_of_their_mean_size": 11.5}}}, {"quantity": "the film's gap, in eV", "methods_and_checks": ["Single points, in VASP unless another code is named, on r²SCAN+rVV10 structures that the learned potential PET-MAD searched, at 0 K with static nuclei. One-shot HSE06 is HSE06's energy and levels on r²SCAN+rVV10's orbitals, without self-consistency. The crystals' ionisation energies in HSE06, one-shot or self-consistent, against 9 from photoemission on oxides and GaN: 7% off on average (our mark is 10%), and 3 are too large in size; the changes between them are 71% off (mark 50%), and 24 of 27 go the right way. This missed our marks. A search with twice the effort, from another seed, found a lower form, by over 0.02 J/m², in 0 of 40 bare films that keep their phase. The largest gain was 0.00 J/m², or 0% of their mean surface energy. The records give the forms so found, but a film with no such start may have missed as much. One-shot gaps are wider than self-consistent ones by 10% in TiO2, 32% in CeO2, and within 5% of them in our other compounds that had both."], "members": [{"member": "at -2% biaxial strain", "r²SCAN+rVV10": 2.85, "one-shot HSE06": 4.37, "HSE06": 4.0}, {"member": "at its crystal's own lattice", "r²SCAN+rVV10": 2.74, "one-shot HSE06": 4.26, "HSE06": 3.88}, {"member": "at +2% biaxial strain", "r²SCAN+rVV10": 2.68, "one-shot HSE06": 4.21, "HSE06": 3.81}, {"member": "with its lattice free", "r²SCAN+rVV10": 2.8, "one-shot HSE06": 4.32, "HSE06": 3.94}], "agreement": {"margin": 0.05, "all methods": {"on_each_member's_sign": {"agree": 4, "disagree": 0}, "on_each_pair's_order": {"agree": 4, "disagree": 0, "too_close_to_tell": 2}}, "one-shot HSE06 against r²SCAN+rVV10": {"on_each_member's_sign": {"agree": 4, "disagree": 0}, "on_each_pair's_order": {"agree": 4, "disagree": 0, "too_close_to_tell": 2}, "mean_difference": 1.52, "mean_absolute_difference_as_percent_of_the_mean_size": 55.0, "mean_absolute_difference_in_changes_between_members_as_percent_of_their_mean_size": 5.3}, "HSE06 against r²SCAN+rVV10": {"on_each_member's_sign": {"agree": 4, "disagree": 0}, "on_each_pair's_order": {"agree": 5, "disagree": 0, "too_close_to_tell": 1}, "mean_difference": 1.14, "mean_absolute_difference_as_percent_of_the_mean_size": 41.2, "mean_absolute_difference_in_changes_between_members_as_percent_of_their_mean_size": 10.5}}}, {"quantity": "the crystal's ionisation energy through the film's faces, as their mean, in eV", "methods_and_checks": ["Single points, in VASP unless another code is named, on r²SCAN+rVV10 structures that the learned potential PET-MAD searched, at 0 K with static nuclei. One-shot HSE06 is HSE06's energy and levels on r²SCAN+rVV10's orbitals, without self-consistency. The crystals' ionisation energies in HSE06, one-shot or self-consistent, against 9 from photoemission on oxides and GaN: 7% off on average (our mark is 10%), and 3 are too large in size; the changes between them are 71% off (mark 50%), and 24 of 27 go the right way. This missed our marks. A search with twice the effort, from another seed, found a lower form, by over 0.02 J/m², in 0 of 40 bare films that keep their phase. The largest gain was 0.00 J/m², or 0% of their mean surface energy. The records give the forms so found, but a film with no such start may have missed as much. One-shot gaps are wider than self-consistent ones by 10% in TiO2, 32% in CeO2, and within 5% of them in our other compounds that had both."], "members": [{"member": "at -2% biaxial strain", "r²SCAN+rVV10": 7.65, "one-shot HSE06": 8.34, "HSE06": 8.38}, {"member": "at its crystal's own lattice", "r²SCAN+rVV10": 7.74, "one-shot HSE06": 8.44, "HSE06": 8.48}, {"member": "at +2% biaxial strain", "r²SCAN+rVV10": 7.83, "one-shot HSE06": 8.52, "HSE06": 8.57}, {"member": "with its lattice free", "r²SCAN+rVV10": 7.68, "one-shot HSE06": 8.38, "HSE06": 8.42}], "agreement": {"margin": 0.05, "all methods": {"on_each_member's_sign": {"agree": 4, "disagree": 0}, "on_each_pair's_order": {"agree": 5, "disagree": 0, "too_close_to_tell": 1}}, "one-shot HSE06 against r²SCAN+rVV10": {"on_each_member's_sign": {"agree": 4, "disagree": 0}, "on_each_pair's_order": {"agree": 5, "disagree": 0, "too_close_to_tell": 1}, "mean_difference": 0.695, "mean_absolute_difference_as_percent_of_the_mean_size": 9.0, "mean_absolute_difference_in_changes_between_members_as_percent_of_their_mean_size": 6.7}, "HSE06 against r²SCAN+rVV10": {"on_each_member's_sign": {"agree": 4, "disagree": 0}, "on_each_pair's_order": {"agree": 5, "disagree": 0, "too_close_to_tell": 1}, "mean_difference": 0.738, "mean_absolute_difference_as_percent_of_the_mean_size": 9.5, "mean_absolute_difference_in_changes_between_members_as_percent_of_their_mean_size": 5.0}}}, {"quantity": "the mean surface stress, in N/m", "methods_and_checks": ["Single points, in VASP unless another code is named, on r²SCAN+rVV10 structures that the learned potential PET-MAD searched, at 0 K with static nuclei. One-shot HSE06 is HSE06's energy and levels on r²SCAN+rVV10's orbitals, without self-consistency. It hasn't been checked against measurements. A search with twice the effort, from another seed, found a lower form, by over 0.02 J/m², in 0 of 40 bare films that keep their phase. The largest gain was 0.00 J/m², or 0% of their mean surface energy. The records give the forms so found, but a film with no such start may have missed as much."], "members": [{"member": "at -2% biaxial strain", "r²SCAN+rVV10": 0.69}, {"member": "at its crystal's own lattice", "r²SCAN+rVV10": 1.32}, {"member": "at +2% biaxial strain", "r²SCAN+rVV10": 2.23}]}]}